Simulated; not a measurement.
{"formula": "SrCaPd2As2", "space_group": "P-3m1", "property": "relaxed structure and formation energy", "method": {"name": "r²SCAN", "program": "dft", "known_error": "On compounds other than oxides and halides in our tests, it missed measured formation enthalpies by 0.06 eV per atom and volumes by 1.6% on average. Its competing phases and elements may have used any of our builds. Put on one zero, their energies agreed within 0.13 meV per atom in nine of ten, but about one magnetic run in fifty ended in another state."}, "notes": ["A learned potential took the relaxation's first steps, and DFT finished it. No distortion of lower symmetry was looked for, except any that an order of spins or orbitals brings, so the crystal may be unstable against one.", "The hull is built from a list of measured and predicted phases of these elements, in the same method. Most of those were relaxed by a learned potential and then loosely by DFT, which in a few left the potential's cell as it was.", "In our tests the cohesive energies of 22 transition metals missed by 0.4 eV per atom on average, and a compound carries its elements' errors in proportion.", "The states at the Fermi level are averaged over about 0.1 eV.", "Our list of phases has no other structure of this formula, so none was compared."], "structure": {"cell": {"a": 4.254, "c": 8.629}, "sites": [["Sr", "1a", 0, 0, 0], ["Ca", "1b", 0, 0, 0.5], ["Pd", "2d", "1/3", "2/3", 0.2626], ["As", "2d", "1/3", "2/3", 0.7404]], "relaxed_in": "r²SCAN", "before_relaxation": {"source": "a calculated one from the Alexandria database", "space_group": "P-3m1", "cell": {"a": 4.277, "c": 8.748}, "sites": [["Sr", "1a", 0, 0, 0], ["Ca", "1b", 0, 0, 0.5], ["Pd", "2d", "1/3", "2/3", 0.2635], ["As", "2d", "1/3", "2/3", 0.7424]]}}, "values": {"formation_energy_eV_per_atom": -1.063, "energy_above_hull_meV_per_atom": 6, "cohesive_energy_eV_per_atom": 4.03, "band_gap_eV": 0.0, "states_at_fermi_level_per_eV_per_atom": 0.68, "unenhanced_sommerfeld_coefficient_mJ_per_K2_per_mol_of_atoms": 1.6, "density_g_per_cm3": 6.02, "volume_Å3_per_atom": 22.54, "magnetic_order": "none", "dimensions_of_bonding": 3, "is_polar": false, "nearest_neighbours_Å": {"Pd–As": 2.46, "Ca–Pd": 3.2, "Sr–As": 3.32}, "neighbours": {"Sr": "6 As at 3.32 Å [SrAs₆ octahedron, angles 80 to 100°]", "Ca": "6 Pd at 3.20 Å and 6 As at 3.21 Å [CaAs₆ octahedron, angles 83 to 97°]", "Pd": "3 As at 2.46 Å and 3 Ca at 3.20 Å [PdAs₃ trigonal plane]", "As": "3 Pd at 2.46 Å, 3 Ca at 3.21 Å and 3 Sr at 3.32 Å"}, "shortest_distances_of_other_pairs_Å": {"Sr–Pd": 3.34}, "lowest_mixture_of_other_formulas": [{"formula": "CaPdAs", "space_group": "P-6m2", "share_of_atoms": 0.5, "formation_energy_eV_per_atom": -1.058, "structure_is_by_analogy": true}, {"formula": "SrPdAs", "space_group": "I4_1md", "share_of_atoms": 0.5, "formation_energy_eV_per_atom": -1.082, "structure_is_from": "OQMD"}], "energy_above_that_mixture_meV_per_atom": 6}, "notes_on_the_results": {"notes": ["Through its 6 As, Sr shares faces with 2 Ca, edges with 6 Sr and 6 Pd, and corners with 12 Ca and 6 Pd. Through its 6 As, Ca shares faces with 2 Sr, edges with 6 Ca and 6 Pd, and corners with 12 Sr and 6 Pd. Through its 3 As, Pd shares edges with 3 Sr and 3 Ca, and corners with 3 Sr, 3 Ca and 6 Pd (Pd–As–Pd 120°).", "The formation energy is relative to fcc Sr (ferromagnetic in r²SCAN, unlike the real metal; the moments lower that metal by about 8 meV per Sr atom), fcc Ca, fcc Pd (ferromagnetic in r²SCAN, unlike the real metal; the moments lower that metal by about 10 meV per Pd atom) and black As (not its usual form).", "No lower state came from starting with parallel spins."]}, "run_times": {"relaxation_and_ground_state": ["The learned potential PET-MAD, first guess at the structure, which DFT may not use (6 atoms): 12 s on 4 vCPUs (AMD EPYC).", "r²SCAN single point, 5 runs (6 atoms): from 8 s (256 k-points, light settings) to 17 s (256 k-points, spin-polarised, light settings) on 4 vCPUs (AMD EPYC), summing to 62 s.", "r²SCAN relaxation (6 atoms, 375 k-points, 4 steps): 14 s on 4 vCPUs (AMD EPYC).", "r²SCAN relaxation (6 atoms, 882 k-points, 4 steps): 11 s on 16 vCPUs (AMD EPYC).", "r²SCAN single point with band energies (6 atoms, 405 k-points, bands at 212 k-points): 22 s on 4 vCPUs (AMD EPYC).", "Together these used 10 vCPU-minutes."]}}